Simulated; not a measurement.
{"formula": "SrAgAl", "space_group": "P2_1/c", "property": "relaxed structure and formation energy", "method": {"name": "r²SCAN", "program": "dft", "known_error": "On alloys and other crystals with few anions or none in our tests, it missed measured formation enthalpies by 0.05 eV per atom and volumes by 1.5% on average. Its competing phases and elements may have used any of our builds. Put on one zero, their energies agreed within 0.13 meV per atom in nine of ten, but about one magnetic run in fifty ended in another state."}, "notes": ["A learned potential took the relaxation's first steps, and DFT finished it. No distortion of lower symmetry was looked for, except any that an order of spins or orbitals brings, so the crystal may be unstable against one.", "The hull is built from a list of measured and predicted phases of these elements, in the same method. Most of those were relaxed by a learned potential and then loosely by DFT, which in a few left the potential's cell as it was.", "In our tests the cohesive energies of 22 transition metals missed by 0.4 eV per atom on average, and a compound carries its elements' errors in proportion.", "The states at the Fermi level are averaged over about 0.1 eV.", "The formation energy is relative to fcc Sr (ferromagnetic in r²SCAN, unlike the real metal; the moments lower that metal by about 8 meV per Sr atom), fcc Ag and fcc Al.", "Our list of phases has no other structure of this formula, so none was compared."], "values": {"formation_energy_eV_per_atom": -0.278, "energy_above_hull_meV_per_atom": 19, "cohesive_energy_eV_per_atom": 3.03, "band_gap_eV": 0.0, "states_at_fermi_level_per_eV_per_atom": 0.45, "unenhanced_sommerfeld_coefficient_mJ_per_K2_per_mol_of_atoms": 1.06, "density_g_per_cm3": 4.77, "volume_Å3_per_atom": 25.83, "magnetic_order": "none", "dimensions_of_bonding": 3, "is_polar": false, "nearest_neighbours_Å": {"Ag–Al": 2.6, "Sr–Ag": 3.15}, "neighbours": {"Sr": "5 Ag at 3.15 to 3.66 Å, 6 Al at 3.35 to 3.73 Å and 1 Sr at 3.74 Å", "Ag": "3 Al (1 at 2.60, 1 at 2.66 and 1 at 2.67 Å), 5 Sr at 3.15 to 3.66 Å and 1 Ag at 3.16 Å", "Al": "3 Ag (1 at 2.60, 1 at 2.66 and 1 at 2.67 Å), 1 Al at 3.08 Å and 6 Sr at 3.35 to 3.73 Å"}, "lowest_mixture_of_other_formulas": [{"formula": "SrAg", "space_group": "Pnma", "share_of_atoms": 0.4, "formation_energy_eV_per_atom": -0.289, "structure_is_from": "the Materials Project"}, {"formula": "SrAg2Al3", "space_group": "P6/mmm", "share_of_atoms": 0.4, "formation_energy_eV_per_atom": -0.302, "structure_is_from": "Alexandria"}, {"formula": "SrAl2", "space_group": "Imma", "share_of_atoms": 0.2, "formation_energy_eV_per_atom": -0.3, "structure_is_from": "the Materials Project"}], "energy_above_that_mixture_meV_per_atom": 19}, "structure": {"cell": {"a": 6.389, "b": 6.577, "c": 8.333, "beta": 117.75}, "sites": [["Sr", "4e", 0.2117, 0.1392, 0.3899], ["Ag", "4e", 0.382, 0.6025, 0.3062], ["Al", "4e", 0.2266, 0.624, 0.5515]], "relaxed_in": "r²SCAN", "before_relaxation": {"source": "a calculated one from the Alexandria database", "space_group": "P2_1/c", "cell": {"a": 6.364, "b": 6.453, "c": 8.483, "beta": 116.09}, "sites": [["Sr", "4e", 0.2096, 0.1361, 0.384], ["Ag", "4e", 0.3852, 0.6084, 0.3007], ["Al", "4e", 0.2183, 0.6207, 0.5428]]}}, "notes_on_the_results": {"notes": ["No lower state came from starting with parallel spins."]}, "run_times": {"relaxation_and_ground_state": ["The learned potential PET-MAD, first guess at the structure, which DFT may not use (12 atoms): 11 s on 4 vCPUs (AMD EPYC).", "r²SCAN single point, 2 runs (12 atoms): 14 s (30 k-points, spin-polarised) and 14 s (120 k-points, light settings) on 4 vCPUs (AMD EPYC).", "r²SCAN single point, 3 runs (12 atoms): from 10 s (120 k-points, spin-polarised, light settings) to 13 s (300 k-points) on 16 vCPUs (AMD EPYC), summing to 35 s.", "r²SCAN relaxation (12 atoms, 120 k-points, 7 steps): 17 s on 16 vCPUs (AMD EPYC).", "r²SCAN single point with band energies (12 atoms, 150 k-points, bands at 224 k-points): 8 s on 16 vCPUs (AMD EPYC).", "Together these used 19 vCPU-minutes."]}}